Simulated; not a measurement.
{"formula": "AgCu2VSe4", "space_group": "P-42m", "property": "Seebeck coefficient against doping and temperature", "of": {"carriers": "holes"}, "method": {"name": "Boltzmann equation at a constant relaxation time, on r²SCAN's bands with spin–orbit coupling", "program": "The DFT code and BoltzTraP2 26.3.1", "known_error": "In our tests on 18 doped crystals with gaps under 1 eV in r²SCAN, it missed 76 measured coefficients by 24 μV/K in the median, and nine in ten by under 100."}, "notes": ["BoltzTraP2 interpolated the bands from 145 k-points that symmetry leaves distinct, and misses further points near the edges by about 1 meV.", "Each mass is that of one parabolic band with as many holes and the same conductivity or Seebeck coefficient. Those are of the holes alone, and count the undoped crystal's own among them.", "The values without an axis are for grains of all orientations side by side.", "While one sign of carrier conducts, the coefficient depends on how the relaxation time changes with energy, and not on its length. The second set of values has scattering in proportion to the density of states, which in doped crystals missed measurements by more, nearly always falling short, and sometimes had the wrong sign.", "The highest power factor is sought among the dopings of 10¹⁷ to 10²¹ per cm³ that give the coefficient the carriers' own sign, and leave the Fermi level within 0.5 eV of the gap.", "Doping only moves the Fermi level in the static crystal's bands, which is crude at 10²¹ per cm³. Phonon drag and polarons are left out, and whether the crystal can be so doped or so heated isn't calculated.", "The remaining notes are on the crystal's structure and ground state.", "r²SCAN puts Cu's and Ag's filled d levels too high, so such a compound's gap is typically 0.6 to 1.1 eV too narrow, and can close."], "caution": "Some of these results are doubtful; see the notes after them.", "values": {"net_doping_per_cm3": [1e+18, 1e+19, 1e+20, 1e+21], "seebeck_coefficient_microvolt_per_K": {"300 K": [540, 345, 169, 58], "600 K": [647, 453, 262, 105], "900 K": [450, 489, 316, 139]}, "seebeck_coefficient_with_scattering_by_density_of_states_microvolt_per_K": {"300 K": [446, 256, 105, 26], "600 K": [564, 368, 184, 53], "900 K": [493, 423, 240, 80]}, "seebeck_coefficient_by_axis_microvolt_per_K": {"a": {"300 K": [548, 354, 177, 67], "600 K": [660, 467, 276, 119], "900 K": [423, 500, 332, 154]}, "c": {"300 K": [532, 337, 162, 48], "600 K": [634, 439, 247, 87], "900 K": [486, 475, 296, 116]}}, "conductivity_over_relaxation_time_1e18_per_ohm_m_s": {"300 K": [0.036, 0.36, 3.5, 30], "600 K": [0.033, 0.33, 3.2, 28], "900 K": [0.11, 0.32, 2.9, 25]}, "conductivity_over_relaxation_time_by_axis_1e18_per_ohm_m_s": {"a": {"300 K": [0.025, 0.25, 2.6, 25], "600 K": [0.025, 0.25, 2.5, 24], "900 K": [0.095, 0.26, 2.4, 23]}, "c": {"300 K": [0.057, 0.57, 5.4, 39], "600 K": [0.049, 0.48, 4.6, 35], "900 K": [0.14, 0.43, 3.8, 30]}}, "undoped_seebeck_coefficient_microvolt_per_K": {"600 K": 546, "900 K": 411}, "undoped_seebeck_coefficient_with_scattering_by_density_of_states_microvolt_per_K": {"600 K": 709, "900 K": 495}, "undoped_seebeck_coefficient_by_axis_microvolt_per_K": {"a": {"600 K": 435, "900 K": 372}, "c": {"600 K": 685, "900 K": 464}}, "undoped_conductivity_over_relaxation_time_1e18_per_ohm_m_s": {"600 K": 0.0033, "900 K": 0.098}, "undoped_conductivity_over_relaxation_time_by_axis_1e18_per_ohm_m_s": {"a": {"600 K": 0.0028, "900 K": 0.085}, "c": {"600 K": 0.0044, "900 K": 0.12}}, "undoped_carriers_of_each_sign_per_cm3": {"600 K": 8.4e+16, "900 K": 2.8e+18}, "fermi_level_below_the_valence_band_top_eV": {"300 K": [-0.09, -0.02, 0.05, 0.21], "600 K": [-0.24, -0.12, 0.0, 0.19], "900 K": [-0.34, -0.25, -0.07, 0.16]}, "conductivity_mass_in_electron_masses": {"300 K": [0.79, 0.79, 0.8, 0.95], "600 K": [0.86, 0.86, 0.87, 1.0], "900 K": [0.97, 0.97, 0.98, 1.1]}, "seebeck_mass_in_electron_masses": {"300 K": [1.4, 1.5, 1.6, 2.0], "600 K": [1.7, 1.7, 1.7, 1.9], "900 K": [1.8, 1.8, 1.8, 1.8]}, "highest_power_factor_over_relaxation_time_1e10_W_per_m_K2_s": {"300 K": 11, "600 K": 32, "900 K": 50}, "doping_at_that_power_factor_per_cm3": {"300 K": 3e+20, "600 K": 6e+20, "900 K": 8e+20}, "seebeck_coefficient_at_that_power_factor_microvolt_per_K": {"300 K": 101, "600 K": 137, "900 K": 158}, "gap_of_these_bands_eV": 0.84}, "structure": {"cell": {"a": 5.614, "c": 6.082}, "sites": [["Ag", "1a", 0, 0, 0], ["Cu", "2f", 0.5, 0, 0.5], ["V", "1c", 0, 0, 0.5], ["Se", "4n", 0.2466, 0.2466, 0.2834]], "relaxed_in": "r²SCAN", "starting_structure": "a calculated one, made by putting other elements into a structure from the Materials Project or the Crystallography Open Database and relaxing it with the learned potential PET-OMat"}, "ground_state": {"method": "r²SCAN", "program": "dft", "energy_above_hull_meV_per_atom": 0, "magnetic_order": "none"}, "notes_on_the_results": {"notes": ["The undoped crystal's own electrons and holes change the coefficient by 10 μV/K or more up to 10¹⁹ per cm³ at 900 K, and the second set's often at heavier doping and lower temperature too. Those values hang on the gap, and on giving electrons and holes the same relaxation time. r²SCAN usually makes a gap too narrow. HSE06 gives these bands a gap of 1.59 eV.", "The bands have a gap of 0.84 eV, against a gap of 0.86 eV without spin–orbit coupling.", "Within 0.3 eV of their top, the valence bands have maxima at A (one valley), at A (one valley, 0.03 eV lower) and at A (one valley, 0.19 eV lower). Valleys with a barrier of under 15 meV between them count as one.", "The undoped values hang on the gap, and the coefficient above all on the assumption that electrons and holes have the same relaxation time. At 600 K they hold only for a perfect crystal, since a real one's defects can outnumber so few carriers. At 300 K the gap is too wide for the sums to give them."]}, "run_times": {"this_property": ["r²SCAN+SOC single point with band energies, 3 runs (8 atoms, 5×5×5 k-mesh): from 18 s (bands at 30 k-points) to 44 s (bands at 28 k-points) on 16 vCPUs, summing to 1.7 min.", "BoltzTraP2, band interpolation and Boltzmann transport (8 atoms, 16 bands, 145 irreducible k-points): 6 s on 4 vCPUs (AMD EPYC).", "BoltzTraP2, band interpolation and search for valleys (8 atoms, 16 bands, 145 irreducible k-points): 3 s on 4 vCPUs (AMD EPYC).", "Together these used 28 vCPU-minutes."]}}